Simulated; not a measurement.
{"formula": "(H3O)F", "space_group": "Pnma", "property": "band gap under pressure", "method": {"name": "r²SCAN+rVV10, from cells of slightly less and more volume with the shape and atoms relaxed, at 0 K", "program": "dft", "known_error": "In our tests of r²SCAN on nine mostly stiff crystals without moments, the gap's dE/d ln V was on average 1.0 eV from the measured one and its dE/dP 7 meV per GPa, though a soft crystal's error per GPa can be many times that."}, "notes": ["Its molecules, chains or layers are only weakly bound to one another, so the modulus, and any slope per GPa, is rough.", "The remaining notes are on the crystal's structure and ground state.", "In a crystal of molecules, the gap in r²SCAN+rVV10 was typically 35 to 45% narrower than by G₀W₀ in our tests."], "caution": "The crystal's structure or ground state is in some doubt; see the notes after the results.", "structure": {"cell": {"a": 5.82, "b": 4.163, "c": 5.984}, "sites": [["O", "4c", 0.0694, 0.25, 0.167], ["H", "4c", 0.1918, 0.25, 0.0432], ["H", "8d", 0.0936, 0.0479, 0.2622], ["F", "4c", 0.3669, 0.25, 0.8768]], "relaxed_in": "r²SCAN+rVV10", "starting_structure": "a measured one, of the deuterated compound, from the Crystallography Open Database"}, "values": {"gap_slope_with_pressure_meV_per_GPa": 113, "gap_slope_with_log_volume_eV": -1.81, "least_direct_gap_slope_with_log_volume_eV": -1.76, "hydrostatic_bulk_modulus_GPa": 16.1}, "ground_state": {"method": "r²SCAN+rVV10", "program": "dft", "energy_above_hull_meV_per_atom": 0, "band_gap_eV": 7.62, "magnetic_order": "none"}, "notes_on_the_results": {"notes": ["With 2% less and more volume (steps of 0.02 in ln V), and the shape and atoms relaxed, the pressure changes by +0.35 and −0.30 GPa, which is a bulk modulus of 16.1 GPa. Each 1% of volume changes a by 0.71%, b by 0.02% and c by 0.27%.", "The r²SCAN+rVV10 gap changes by +38 meV when squeezed and by −35 meV when stretched, so dE/d ln V is −1.81 eV and dE/dP is 112.6 meV per GPa.", "The least direct gap changes by +36 meV when squeezed and by −34 meV when stretched, so its dE/d ln V is −1.76 eV and its dE/dP is 109.3 meV per GPa.", "The remaining notes are on the crystal's structure and ground state.", "Its volume ends 10% smaller and its cell's a ends 6% shorter than in the measured structure from which it began. The calculation leaves out thermal and zero-point expansion."]}, "run_times": {"this_property": ["r²SCAN+rVV10 relaxation in a fixed cell, 6 runs (20 atoms, 280 k-points): from 7 s (1 step) to 12 s (6 steps) on 16 vCPUs, summing to 54 s.", "r²SCAN+rVV10 single point with band energies, 3 runs (20 atoms, 72 k-points, bands at 36 k-points): 8 to 9 s each on 4 vCPUs (Intel Xeon), summing to 25 s.", "Together these used 16 vCPU-minutes."]}}